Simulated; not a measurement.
{"formula": "La2CuAl", "space_group": "Imm2", "property": "Bader charges", "method": {"name": "r²SCAN, with Bader's analysis of the density", "program": "our DFT code", "known_error": "In our tests on over 100 crystals, our DFT code's and VASP's mean charges of an element differed by 0.01 e in the median, and by about 0.3 e at most, in perchlorates, where our DFT code's match a calculation with all the electrons."}, "notes": ["A Bader charge is not an oxidation state: in a salt it's usually smaller, and in an alloy it also counts how the atoms share the space.", "Our own script averages the atoms' charges, and gives any maximum of the density on a bond between two like atoms of a non-metal or metalloid to those atoms.", "Electrons between the atoms, as in an electride, count as an atom's unless the density has a maximum there."], "values": {"mean_charges_e": {"La": 0.94, "Cu": -1.51, "Al": -0.37}, "mean_basin_volumes_Å3": {"La": 25.6, "Cu": 24.7, "Al": 22.9}}, "structure": {"cell": {"a": 3.677, "b": 5.066, "c": 10.608}, "sites": [["La", "2a", 0, 0, 0], ["La", "2b", 0, 0.5, 0.1997], ["Cu", "2a", 0, 0, 0.4446], ["Al", "2b", 0, 0.5, 0.7893]], "relaxed_in": "r²SCAN", "starting_structure": "a calculated one from the Alexandria database"}, "ground_state": {"method": "r²SCAN", "program": "our DFT code", "energy_above_hull_meV_per_atom": 46, "magnetic_order": "none"}, "notes_on_the_results": {"notes": ["The remaining notes are on the crystal's structure and ground state.", "Another structure of this formula, one from Alexandria in space group P2_1/m, lies 19 meV per atom below the crystal."]}, "run_times": {"this_property": ["Our DFT code, r²SCAN single point with Bader charges (4 atoms, 2,560 k-points): 98 s on 4 vCPUs (Intel Xeon)."]}}